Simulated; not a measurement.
{"formula": "YIr2Si2", "space_group": "P4/nmm", "property": "surface energy and work function", "of": {"face": "(0 0 1)", "terminations": ["half a plane of Y, with Ir at 1.15 Å beneath it as cut", "half a plane of Y, with Si at 1.21 Å beneath it as cut"]}, "method": {"name": "r²SCAN on a slab", "program": "dft", "known_error": "In our r²SCAN tests, work functions were 0.2 eV too low on average and up to 0.7 (37 faces of 16 crystals), and five elements' mean surface energies within 21% of measurement; compounds' are untested."}, "notes": ["The surface stress is rough: in our test on one face of a metal, it went from 0.8 to 1.9 N/m with the mesh and the thickness.", "The cut leaves half of one plane on each side, and a face that ends in a whole plane can have very different values.", "The cut breaks 23.7 Y–Ir (3.12 to 3.23 Å), 23.7 Y–Si (3.15 to 3.17 Å) and 5.9 Ir–Si (2.36 Å) bonds per nm², for the two new faces together.", "The slab's two sides differ, so its energy and stress are their means, and any pair of numbers is in the order of the terminations.", "The slab is bare and stoichiometric. A learned potential (PET-OMat) chose its cut and starting positions, from which r²SCAN relaxed it, with its middle held. A reconstruction may have been missed, and no other thickness was tried.", "The values leave out spin–orbit coupling.", "The remaining notes are on the crystal's structure and ground state.", "A real form can lie above another if it is made at high pressure or temperature. DFT can also misrank two forms, as r²SCAN puts rutile above anatase, and hcp Co above bcc."], "caution": "The crystal's structure or ground state is in some doubt; see the notes after the results.", "values": {"mean_surface_energy_J_per_m2": 1.98, "work_function_eV": [3.0, 2.46], "mean_tensile_surface_stress_averaged_over_directions_N_per_m": 1.7, "outer_atoms_move_out_from_slab_middle_A": [{"Y": -0.3}, {"Y": -0.43}]}, "structure": {"origin_choice": 2, "cell": {"a": 4.108, "c": 9.819}, "sites": [["Y", "2c", 0.25, 0.25, 0.2541], ["Ir", "2a", 0.75, 0.25, 0], ["Ir", "2c", 0.25, 0.25, 0.6288], ["Si", "2b", 0.75, 0.25, 0.5], ["Si", "2c", 0.25, 0.25, 0.8696]], "relaxed_in": "r²SCAN", "starting_structure": "a measured one from the Crystallography Open Database", "slab": {"atoms": 40, "thickness_A": 19.6, "surface_cell": {"a": 5.81, "b": 5.81, "gamma": 90.0}}}, "ground_state": {"method": "r²SCAN", "program": "dft", "energy_above_hull_meV_per_atom": 28, "magnetic_order": "none"}, "notes_on_the_results": {"notes": ["Another cut of this face gives 1.84 J/m², as the mean of its two sides.", "The remaining notes are on the crystal's structure and ground state.", "The crystal lies 28 meV per atom above another structure of this formula, one from the Materials Project in space group I4/mmm."]}, "run_times": {"this_property": ["The learned potential PET-OMat, first guess at the structure, which DFT may not use (10 atoms): 8 s on 4 vCPUs (Intel Xeon).", "The learned potential PET-OMat, screening and relaxations of candidate slabs, 3 runs (at most 112 atoms): from 25 s (1 face) to 3.6 min (13 faces) on 16 vCPUs (AMD EPYC), summing to 4.8 min.", "r²SCAN relaxation in a fixed cell, 5 runs (cell with vacuum): from 19 s (40 atoms, 49 k-points, 5 steps) to 2.4 min (30 atoms, 36 k-points, 7 steps) on 16 vCPUs, summing to 4.7 min.", "r²SCAN single point, 9 runs: from 11 s (20 atoms, 700 k-points) to 1.7 min (30 atoms, 84 k-points, cell with vacuum) on 16 vCPUs, summing to 6.1 min.", "Together these used 4.2 vCPU-hours.", "These runs were for 5 cuts of its faces together."]}}